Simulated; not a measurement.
{"formula": "C8H16CuN8Ni", "space_group": "P-1", "property": "refractive index and optical absorption", "method": {"name": "r²SCAN+rVV10 by independent particles, moved to HSE06's gap, without excitons, local fields, phonons or spin–orbit coupling", "program": "dft", "known_error": "We have no test on magnets, and in our tests on 54 other crystals with direct gaps over 1.2 eV, it missed the refractive index measured below the gap by 3% on average."}, "notes": ["In a magnet one shift for all transitions is crude, and those within an ion's own shell, which colour many such crystals, are missing. Local fields would lower the index and the absorption most for light polarised perpendicular to its chains.", "The onsets share the error of HSE06's gap. In our tests on 44 magnetic insulators of 3d metals, HSE06 missed the measured gap, mostly an edge of absorption, by 0.7 eV on average, and was usually too wide.", "Coordinates of k are in the reciprocal axes of the conventional cell.", "The remaining notes are on the crystal's structure and ground state.", "Without a U, the gap in r²SCAN+rVV10 of a compound with moments on an open d shell can be several times too narrow.", "r²SCAN+rVV10 can choose the wrong magnetic order, or give one to a crystal that really has none."], "caution": "Some of these results are doubtful; see the notes after them.", "values": {"refractive_index_at_long_wavelengths": 1.67, "electronic_permittivity": 2.79, "refractive_index_at_589_nm": 1.7, "refractive_index_at_589_nm_by_polarisation": {"at 46° from c": 1.61, "at 23° from b": 1.71, "at 45° from c": 1.76}, "birefringence_at_long_wavelengths": 0.149, "birefringence_at_589_nm": 0.157, "abbe_number": 40, "onset_of_direct_absorption_at_1_per_μm_eV": 4.59, "onset_above_band_gap_eV": 0.61, "onset_of_direct_absorption_at_10_per_μm_eV": 5.48, "direct_absorption_at_589_nm_per_μm": 0, "efficiency_of_an_ideal_solar_cell_0.5_μm_thick_by_direct_absorption_percent": 0.0}, "structure": {"cell": {"a": 6.367, "b": 6.923, "c": 7.831, "alpha": 105.86, "beta": 91.54, "gamma": 107.15}, "sites": [["Cu", "1a", 0, 0, 0], ["Ni", "1h", 0.5, 0.5, 0.5], ["C", "2i", 0.2265, 0.0621, 0.7009], ["C", "2i", 0.2971, 0.2752, 0.8415], ["C", "2i", 0.2824, 0.5773, 0.4033], ["C", "2i", 0.4032, 0.247, 0.3226], ["N", "2i", 0.1132, 0.2819, 0.951], ["N", "2i", 0.1621, 0.898, 0.7937], ["N", "2i", 0.1444, 0.6174, 0.3324], ["N", "2i", 0.3412, 0.0918, 0.2037], ["H", "2i", 0.0103, 0.6997, 0.1232], ["H", "2i", 0.0805, 0.0489, 0.617], ["H", "2i", 0.0751, 0.7555, 0.7061], ["H", "2i", 0.1594, 0.4041, 0.0662], ["H", "2i", 0.3025, 0.8807, 0.844], ["H", "2i", 0.3365, 0.4028, 0.7784], ["H", "2i", 0.357, 0.042, 0.6169], ["H", "2i", 0.4436, 0.2923, 0.9275]], "relaxed_in": "r²SCAN+rVV10", "starting_structure": "a measured one from the Crystallography Open Database"}, "ground_state": {"method": "r²SCAN+rVV10", "program": "dft", "energy_above_hull_meV_per_atom": 163, "magnetic_order": "ferromagnetic", "kind_of_order_is_decided_in_this_method": false}, "notes_on_the_results": {"notes": ["Every transition is moved up by 1.97 eV, which makes the least direct gap 4.20 eV, as in HSE06. The band gap in HSE06 is 3.98 eV, and without a phonon or the flip of a spin nothing is absorbed between the two.", "The transition across r²SCAN+rVV10's least direct gap, at the zone-boundary point k = (0, 0, 0.5), is forbidden or nearly so: its Kane energy 2|p|²/m is under 0.01 eV. The first transition at that point whose mean Kane energy is 1 eV or more lies 1.86 eV higher.", "Direct absorption that is under 1 per μm, but can still matter in a thick piece, begins at the least direct gap of 4.20 eV.", "Some polarisation reaches 1 per μm at 4.22 eV, but from 4.29 to 4.57 eV none does, and only at 5.06 eV do they all. The first polarisation lies at 10° from a and the last at 30° from b, 51° apart. In between, the strongest absorption falls back to 0.00 per μm, at 4.40 eV.", "Up to 11 eV, the mean ε₂, smoothed by 0.1 eV, has peaks of 2.4 at 6.3 eV, 2.2 at 8.0 eV, 3.4 at 9.1 eV and 2.4 at 10.5 eV.", "A weaker band lies below the main absorption, and the onset at 1 per μm may be either's.", "The remaining notes are on the crystal's structure and ground state.", "Its volume ends 8% smaller than in the measured structure from which it began. The calculation leaves out thermal and zero-point expansion.", "The magnetic order is undecided, since the lowest states are too close to rank with confidence.", "The gap depends on the order: in r²SCAN+rVV10 and on the same k-points, another state, with opposed spins and no net moment, has a gap that is 0.06 eV wider."]}, "run_times": {"this_property": ["HSE06 single point with band energies (34 atoms, 36 k-points, bands at 6 k-points, spin-polarised): 74 s on 16 vCPUs (AMD EPYC).", "r²SCAN+rVV10 single point with independent-particle optics, 2 runs (34 atoms, 144 k-points, spin-polarised): 66 s (1 k-point for the optics, 49 empty bands) and 14 min (84 empty bands, k·p interpolation between the k-points) on 16 vCPUs (AMD EPYC).", "Together these used 4.4 vCPU-hours."]}}